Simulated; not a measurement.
{"formula": "Ho4Sb3", "space_group": "I-43d", "property": "Mössbauer parameters", "of": {"nucleus": "121Sb"}, "method": {"name": "r²SCAN+rVV10", "program": "our DFT code", "known_error": "In our tests its isomer shifts missed 16 measured ones by 0.5 mm/s on average, and its quadrupole couplings missed 83 measured ones of various elements, three of them Sb's, by 10% in the median."}, "notes": ["The parameters are for atoms at rest. Velocities are for the γ ray of 37.13 keV. The coupling is eQVzz, for the ground level's tabulated quadrupole moment Q of −543 mb (Stone, IAEA, INDC(NDS)-0833, 2021).", "The isomer shift is against InSb, from the density at the nucleus by a straight line that is fitted to the measured shifts of 16 sites. In our tests that line put InSb itself at +0.47 mm/s, and not at zero. How well it ranks similar crystals hasn't been tested. Any hyperfine field from the 4f moments of Ho is left out.", "Spin–orbit coupling is left out, which can move the gradients at and beside Sb. In our tests it moved some heavy elements' by next to nothing, and Bi's in Bi₂Se₃ by over half.", "The remaining notes are on the crystal's structure and ground state.", "Ho is calculated as trivalent, with its 4f electrons held in the core, so their moment and levels are left out. Its PAW file is pslibrary's, regenerated with an added f projector that was set by agreement with VASP.", "The ground state's values with spin–orbit coupling are our DFT code's without it, plus the changes that VASP finds in r²SCAN, since our DFT code can't add it with our PAW files that hold 4f electrons in the core."], "structure": {"cell": {"a": 9.072}, "sites": [["Ho", "16c", 0.0723, 0.0723, 0.0723], ["Sb", "12a", 0.375, 0, 0.25]], "relaxed_in": "r²SCAN+rVV10", "starting_structure": "a measured one from the Crystallography Open Database"}, "values": {"sites": {"Sb": {"isomer_shift_mm_per_s": 1.75, "quadrupole_coupling_mm_per_s": -3.55, "Vzz_1e21_V_per_m2": 8.1, "asymmetry": 0, "Vzz_axis": "along ⟨100⟩"}}}, "ground_state": {"method": "r²SCAN+rVV10", "program": "our DFT code", "energy_above_hull_meV_per_atom": 40, "magnetic_order_without_4f_moments": "none"}, "notes_on_the_results": {"notes": ["By Löwdin's projections, Sb's valence shell holds 1.47 s and 3.83 p electrons, of which the p orbital along the axis of Vzz holds 1.25 electrons, and the two across it 1.29 each on average. These counts move charge from anions to cations, so they compare only between sites with like neighbours, and to about 0.03 electron. In our tests an imbalance of under 0.2 electron followed the gradient poorly. In a few test crystals an s electron was worth about −19 mm/s of shift, and a p electron +1."]}, "run_times": {"this_property": ["Our DFT code, r²SCAN+rVV10 single point with electric field gradients (14 atoms, 8×8×8 k-mesh): 15 s on 16 vCPUs (AMD EPYC).", "Our DFT code, r²SCAN+rVV10 single point with electric field gradients (14 atoms, 7×7×7 k-mesh): 35 s on 4 vCPUs (AMD EPYC).", "Our DFT code, r²SCAN+rVV10 single point (14 atoms, 7×7×7 k-mesh): 49 s on 4 vCPUs (AMD EPYC).", "Together these used 9.6 vCPU-minutes."]}}